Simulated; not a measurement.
{"formula": "Ge4TeSe3", "space_group": "Pmn2_1", "property": "electronic permittivity and Born charges", "method": {"name": "HSE06 perturbation theory, with the ions held, on the structure from r²SCAN+rVV10", "program": "dft", "known_error": "In our tests of HSE06 on 19 crystals without moments, the electronic permittivity was typically 2% from the measured one, and at worst 35% too low."}, "notes": ["Those differ slightly, which adds to the error of any difference between the runs, and can by itself fail a check.", "The values leave out spin–orbit coupling.", "The remaining notes are on the crystal's structure and ground state.", "Without spin–orbit coupling, a narrow gap in r²SCAN+rVV10 of a compound of Sb, Te, Hg or Tl can be too wide as well as too narrow."], "caution": "Some of these results are doubtful; see the notes after them.", "values": {"electronic_permittivity": null, "refractive_index": null, "principal_refractive_indices": null, "birefringence": null, "reflectance_below_the_gap": null, "electronic_polarisability_Å3_per_formula_unit": null, "electronic_permittivity_tensor": null, "born_charges_e": null}, "structure": {"cell": {"a": 11.43, "b": 5.817, "c": 5.823}, "sites": [["Ge", "2a", 0, 0.2087, 0], ["Ge", "2a", 0, 0.7597, 0.4687], ["Ge", "4b", 0.2452, 0.712, 0.9689], ["Te", "2a", 0, 0.2449, 0.5223], ["Se", "2a", 0, 0.7632, 0.0276], ["Se", "4b", 0.2495, 0.2698, 0.0242]], "relaxed_in": "r²SCAN+rVV10", "starting_structure": "a calculated one from the Alexandria database"}, "ground_state": {"method": "r²SCAN+rVV10", "program": "dft", "energy_above_hull_meV_per_atom": 69, "magnetic_order": "none"}, "notes_on_the_results": {"notes": ["The numbers that follow are only as calculated, and are too unsure to count as results. The response to a field didn't converge with the k-points of our usual mesh, and no finer one was run.", "Electronic permittivity ε∞, with the ions held: 24.76 along a, 19.82 along b and 19.37 along c, with a mean of 21.32. Well below the gap and above the vibrations, the mean gives a refractive index of 4.617, and the birefringence is 0.575.", "Born charges in e, as means over directions: Ge1 +5.00 (principal values +3.41, +5.14 and +6.44), Ge2 +5.20 (principal values +3.59, +5.20 and +6.82), Ge3 +4.11 (principal values +2.86, +3.86 and +5.62), Te −5.59 (principal values −6.14, −5.51 and −5.12), Se1 −4.53 (principal values −5.69, −4.35 and −3.54), Se2 −4.15 (principal values −5.32, −3.92 and −3.22).", "Where the gap without exact exchange is narrow or closed, as it is here, HSE06's electronic permittivity can be far off.", "The structure's stability wasn't tested in HSE06. In r²SCAN+rVV10 a vibration at Γ is imaginary, at 59i cm⁻¹."]}, "run_times": {"this_property": ["HSE06 single point (16 atoms, 24 k-points): 49 s on 16 vCPUs (AMD EPYC).", "HSE06 DFPT permittivity and Born charges with their ground state (16 atoms, 24 k-points): 22 min on 32 vCPUs (AMD EPYC).", "r²SCAN DFPT permittivity and Born charges with their ground state (16 atoms, 24 k-points): 3.4 min on 16 vCPUs (AMD EPYC).", "r²SCAN DFPT permittivity and Born charges with their ground state (16 atoms, 100 k-points, 800-point k-mesh for the density and further k-points of its own for the field's response): 52 s on one H100 GPU.", "Together these used 13 vCPU-hours and 52 s of an H100."]}}